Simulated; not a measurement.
{"formula": "ZrCo6Zn6", "space_group": "Immm", "property": "relaxed structure and formation energy", "method": {"name": "r²SCAN", "program": "dft", "known_error": "On magnetic metals in our tests, it missed measured formation enthalpies by 0.08 eV per atom and volumes by 2% on average. Its competing phases and elements may have used any of our builds. Put on one zero, their energies agreed within 0.13 meV per atom in nine of ten, but about one magnetic run in fifty ended in another state."}, "notes": ["A learned potential took the relaxation's first steps, and DFT finished it. No distortion of lower symmetry was looked for, except any that an order of spins or orbitals brings, so the crystal may be unstable against one.", "The hull is built from a list of measured and predicted phases of these elements, in the same method. Most of those were relaxed by a learned potential and then loosely by DFT, which in a few left the potential's cell as it was.", "In our tests the cohesive energies of 22 transition metals missed by 0.4 eV per atom on average, and a compound carries its elements' errors in proportion.", "The states at the Fermi level are averaged over about 0.1 eV.", "A label such as Co1 counts that element's sites, in the structure's order.", "The formation energy is relative to ω-Zr (lower in r²SCAN than its usual form), ferromagnetic fcc Co (lower in r²SCAN than its usual form) and hcp Zn.", "Our list of phases has no other structure of this formula, so none was compared.", "r²SCAN puts the magnetic metals Cr, Fe and Co too low in energy beside many of their compounds, so one that has been made can seem unstable, most of all where that element is among its competing phases. In our tests, the formation energies of CoSb, Co₂P, Zr₂Co, HfCo₂, FeGe, FeSi and Cr₃Si lay about 0.1 to 0.2 eV per atom above measured ones, but those of Pt's alloys with Cr or Fe (CrPt₃, FePt, FePt₃ and Fe₃Pt) lay about as far below.", "r²SCAN can give a metal moments that are too large, or that the real one lacks, and can choose the wrong order."], "values": {"formation_energy_eV_per_atom": -0.117, "energy_above_hull_meV_per_atom": 19, "cohesive_energy_eV_per_atom": 3.42, "band_gap_eV": 0.0, "states_at_fermi_level_per_eV_per_atom": 0.39, "unenhanced_sommerfeld_coefficient_mJ_per_K2_per_mol_of_atoms": 0.93, "density_g_per_cm3": 8.15, "volume_Å3_per_atom": 13.12, "magnetic_order": "ferromagnetic", "kind_of_order_is_decided_in_this_method": true, "net_moment_μB_per_formula_unit": 9.46, "dimensions_of_bonding": 3, "is_polar": false, "nearest_neighbours_Å": {"Co–Co": 2.41, "Co–Zn": 2.48, "Zn–Zn": 2.56, "Zr–Zn": 2.84}, "neighbours": {"Zr": "8 Zn (2 at 2.84 and 6 at 2.91 Å) and 12 Co (4 at 3.12 and 8 at 3.21 Å)", "Co1": "4 Co at 2.42 Å, 6 Zn (4 at 2.56 and 2 at 2.59 Å) and 2 Zr at 3.12 Å [distorted icosahedron]", "Co2": "4 Co (2 at 2.41 and 2 at 2.42 Å), 6 Zn (2 at 2.48, 2 at 2.52 and 2 at 2.57 Å) and 2 Zr at 3.21 Å [icosahedron]", "Zn1": "7 Zn (1 at 2.56, 2 at 2.73 and 4 at 3.06 Å), 6 Co (4 at 2.57 and 2 at 2.59 Å) and 1 Zr at 2.91 Å", "Zn2": "6 Co (4 at 2.48 and 2 at 2.56 Å), 4 Zn (2 at 2.73 and 2 at 2.91 Å) and 2 Zr at 2.91 Å", "Zn3": "6 Co (4 at 2.52 and 2 at 2.56 Å), 7 Zn (1 at 2.78, 2 at 2.91 and 4 at 3.06 Å) and 1 Zr at 2.84 Å"}, "lowest_mixture_of_other_formulas": [{"formula": "ZrCo2Zn20", "space_group": "Fd-3m", "share_of_atoms": 0.531, "formation_energy_eV_per_atom": -0.161, "structure_is_from": "the Materials Project"}, {"formula": "Zr6Co23", "space_group": "Fm-3m", "share_of_atoms": 0.26, "formation_energy_eV_per_atom": -0.195, "structure_is_from": "the Materials Project"}, {"formula": "Co", "share_of_atoms": 0.209}], "energy_above_that_mixture_meV_per_atom": 19}, "structure": {"cell": {"a": 4.816, "b": 8.381, "c": 8.453}, "sites": [["Zr", "2a", 0, 0, 0], ["Co", "4j", 0.5, 0, 0.2341], ["Co", "8k", 0.25, 0.25, 0.25], ["Zn", "4g", 0, 0.3473, 0], ["Zn", "4h", 0, 0.3053, 0.5], ["Zn", "4i", 0, 0, 0.3356]], "relaxed_in": "r²SCAN", "before_relaxation": {"source": "a calculated one from the Alexandria database", "space_group": "Immm", "cell": {"a": 4.856, "b": 8.441, "c": 8.46}, "sites": [["Zr", "2a", 0, 0, 0], ["Co", "4j", 0.5, 0, 0.2298], ["Co", "8k", 0.25, 0.25, 0.25], ["Zn", "4g", 0, 0.3476, 0], ["Zn", "4h", 0, 0.3044, 0.5], ["Zn", "4i", 0, 0, 0.3365]]}}, "run_times": {"relaxation_and_ground_state": ["The learned potential PET-OMat, first guess at the structure, which DFT may not use (13 atoms): 7 s on 4 vCPUs (AMD EPYC).", "r²SCAN single point, 2 runs (13 atoms): 14 s (48 k-points, spin-polarised) and 21 s (256 k-points, light settings) on 4 vCPUs (Intel Xeon).", "r²SCAN single point, 16 runs (spin-polarised): from 13 s (13 atoms, 256 k-points, light settings) to 2.2 min (52 atoms, 150 k-points) on 16 vCPUs (Intel Xeon), summing to 11 min.", "r²SCAN relaxation, 4 runs (spin-polarised): from 21 s (13 atoms, 256 k-points, 5 steps) to 2.0 min (52 atoms, 64 k-points, 4 steps) on 16 vCPUs (Intel Xeon), summing to 5.0 min.", "r²SCAN single point with band energies (13 atoms, 600 k-points, bands at 228 k-points, spin-polarised): 44 s on 16 vCPUs (Intel Xeon).", "Together these used 4.6 vCPU-hours."]}}